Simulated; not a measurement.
{"formula": "LiNbCoAl", "space_group": "F-43m", "property": "effective masses", "method": {"name": "r²SCAN without spin–orbit coupling or phonons, as the bare bands' conductivity masses, averaged over each edge's carriers at 300 K", "program": "The DFT code and BoltzTraP2 26.3.1", "known_error": "We have no test on the edges of a gap that may lie between d levels, whose masses depend strongly on the functional."}, "notes": ["The distance to the next band is the least at one k-point, among the states within 0.1 eV of the edge.", "The remaining notes are on the crystal's structure and ground state.", "r²SCAN puts the magnetic metals Cr, Fe and Co too low in energy beside many of their compounds, so one that has been made can seem unstable, most of all where that element is among its competing phases.", "In an intermetallic compound, boride, carbide or silicide of a transition metal, the gap in r²SCAN can be too wide as well as too narrow."], "values": {"electron_mass_mₑ": 0.34, "electron_density_of_states_mass_mₑ": 0.84, "effective_density_of_conduction_states_at_300_K_per_cm3": 1.9e+19, "conduction_bottom_at": "X", "distance_to_the_next_conduction_band_eV": 0.14, "hole_mass_mₑ": 0.4, "hole_density_of_states_mass_mₑ": 1.4, "effective_density_of_valence_states_at_300_K_per_cm3": 4.2e+19, "valence_top_at": "W", "distance_to_the_next_valence_band_eV": 1.34}, "structure": {"cell": {"a": 5.918}, "sites": [["Li", "4a", 0, 0, 0], ["Nb", "4c", 0.25, 0.25, 0.25], ["Co", "4b", 0.5, 0.5, 0.5], ["Al", "4d", 0.75, 0.75, 0.75]], "relaxed_in": "r²SCAN", "starting_structure": "a calculated one from the Open Quantum Materials Database"}, "ground_state": {"method": "r²SCAN", "program": "dft", "energy_above_hull_meV_per_atom": 25, "magnetic_order": "none"}, "run_times": {"this_property": ["r²SCAN single point with band energies, 6 runs (4 atoms, 432 k-points): from 6 s (bands at 45 k-points) to 14 s (bands at 320 k-points) on 4 vCPUs (Intel Xeon), summing to 65 s.", "BoltzTraP2, band interpolation and Boltzmann transport (4 atoms, 4 bands, 556 irreducible k-points): 41 s on 4 vCPUs (Intel Xeon).", "Together these used 7.1 vCPU-minutes."]}}